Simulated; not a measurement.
{"formula": "La3NiRh2In2Sn", "space_group": "Amm2", "property": "plasma frequency and Fermi velocity", "method": {"name": "r²SCAN", "program": "The DFT code and BoltzTraP2 26.3.1", "known_error": "In our tests on 28 metals, its plasma frequencies missed the measured ones by 13% in the median and were mostly too high, most of all in the magnets Fe and FeSn, at 1.7 and 2.6 times the measured."}, "notes": ["BoltzTraP2 interpolated the bands from 1170 irreducible k-points. The sums over the Fermi surface are at 300 K, without spin–orbit coupling. The plasma frequency is Drude's, unscreened. All electrons are taken to have one mean free path λ, which isn't calculated. Correlations that make electrons heavier are left out."], "values": {"plasma_frequency_eV": 2.7, "rms_fermi_velocity_1e5_m_per_s": 3.24, "resistivity_times_mean_free_path_1e-16_ohm_m2": 23.7, "lowest_plasma_frequency_eV": 2.2, "highest_plasma_frequency_eV": 3.45, "resistivity_times_mean_free_path_along_best_axis_1e-16_ohm_m2": 14.6, "resistivity_times_mean_free_path_along_worst_axis_1e-16_ohm_m2": 35.7}, "structure": {"cell": {"a": 4.199, "b": 13.018, "c": 7.489}, "sites": [["La", "2a", 0, 0, 0], ["La", "4d", 0, 0.2066, 0.3725], ["Ni", "2a", 0, 0, 0.5751], ["Rh", "4e", 0.5, 0.1641, 0.0856], ["In", "4e", 0.5, 0.1192, 0.7016], ["Sn", "2b", 0.5, 0, 0.3474]], "relaxed_in": "r²SCAN", "starting_structure": "a calculated one from the Open Quantum Materials Database"}, "ground_state": {"method": "r²SCAN", "program": "dft", "energy_above_hull_meV_per_atom": 4, "magnetic_order": "none"}, "notes_on_the_results": {"notes": ["The plasma frequency is 3.45 eV along a, 2.26 along c and 2.20 along b, with a root mean square of 2.70. On their own k-mesh, these sums have 0.60 states per eV and atom at the Fermi level.", "The resistivity times λ is 14.6 × 10⁻¹⁶ Ω m² along a, 33.3 along c and 35.7 along b, with a harmonic mean of 23.7."]}, "run_times": {"this_property": ["r²SCAN single point with band energies (9 atoms, 224 k-points, bands at 70 k-points): 50 s on 4 vCPUs (AMD EPYC).", "r²SCAN single point with band energies, 6 runs (9 atoms, 224 k-points): from 24 s (bands at 175 k-points) to 87 s (bands at 1,170 k-points) on 16 vCPUs (AMD EPYC), summing to 4.5 min.", "BoltzTraP2, band interpolation and Boltzmann transport, 4 runs (9 atoms, 6 bands): from 4 s (175 irreducible k-points) to 12 s (1,170 irreducible k-points) on 4 vCPUs (AMD EPYC), summing to 27 s.", "Together these used 77 vCPU-minutes."]}}